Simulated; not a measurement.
{"formula": "Ca2CuO3", "space_group": "Immm", "property": "dielectric response", "method": {"name": "PBEsol+U (U = 7 eV on Cu) perturbation theory, at 0 K, in its magnetic order and averaged over that order's domains", "program": "dft", "known_error": "In our tests of PBEsol on magnetic insulators, nearly all with a U, the electronic permittivity was typically 17% above the measured one (17 crystals, whose mean errors ran from 5 to 40%), and the static one typically 15% off, mostly too high, and at worst by about 43% (19, many measured at room temperature)."}, "notes": ["The indices and the reflectance, at normal incidence, hold well below the gap and above the vibrations, and the polarisability is by Clausius and Mossotti's relation. A single permittivity is a mean over directions, and the single index and the reflectance follow from the mean electronic permittivity. The principal indices are listed lowest first, and the birefringence is their spread.", "Tensors have x along a and y in the plane of a and b, and a Born tensor is that of the atom at its site's listed position, with a row for each direction of the field. An element's sites are numbered in the structure's order.", "The listed frequencies are harmonic, at Γ and transverse, with each degenerate set given once. Stability away from Γ wasn't calculated.", "The remaining notes are on the crystal's structure and ground state.", "r²SCAN can choose the wrong magnetic order, or give one to a crystal that really has none."], "caution": "Some of these results are doubtful; see the notes after them.", "structure": {"cell": {"a": 3.248, "b": 3.774, "c": 12.141}, "sites": [["Ca", "4i", 0, 0, 0.3504], ["Cu", "2a", 0, 0, 0], ["O", "2d", 0.5, 0, 0.5], ["O", "4i", 0, 0, 0.1604]], "relaxed_in": "r²SCAN", "starting_structure": "a measured one from the Crystallography Open Database"}, "values": {"static_permittivity": 15.8, "electronic_permittivity": 6.25, "ionic_permittivity": 9.58, "refractive_index": 2.5, "principal_refractive_indices": [1.992, 2.314, 3.071], "birefringence": 1.079, "reflectance_below_the_gap": 0.184, "electronic_polarisability_Å3_per_formula_unit": 11.2, "static_permittivity_tensor": [[15.8, 0, 0], [0, 19.9, 0], [0, 0, 11.7]], "electronic_permittivity_tensor": [[3.97, 0, 0], [0, 9.43, 0], [0, 0, 5.36]], "born_charges_e": [{"site": "Ca", "mean": 2.43, "tensor": [[2.43, 0, 0], [0, 2.3, 0], [0, 0, 2.57]]}, {"site": "Cu", "mean": 1.49, "tensor": [[0.28, 0, 0], [0, 2.44, 0], [0, 0, 1.75]]}, {"site": "O1", "mean": -2.01, "tensor": [[-1.53, 0, 0], [0, -3.11, 0], [0, 0, -1.39]]}, {"site": "O2", "mean": -2.17, "tensor": [[-1.8, 0, 0], [0, -1.96, 0], [0, 0, -2.75]]}], "infrared_active_frequencies_cm-1": [157, 179, 196, 265, 273, 311, 369, 491, 670], "permittivity_that_each_adds": [2.11, 0.0, 2.07, 0.75, 1.84, 1.13, 0.6, 0.78, 0.29], "other_optical_frequencies_cm-1": [159, 188, 197, 300, 306, 517], "highest_polar_longitudinal_frequency_cm-1": 706}, "measured": ["Measured: highest zone-centre phonon 670 cm⁻¹ (powder, FTIR transmission)."], "ground_state": {"method": "r²SCAN", "program": "dft", "energy_above_hull_meV_per_atom": 0, "magnetic_order": "antiferromagnetic"}, "notes_on_the_results": {"notes": ["Perturbation theory here doesn't take r²SCAN with spin, so the crystal was relaxed again in PBEsol+U, with a U of 7 eV on Cu. These results are for that crystal, and the structure that is given is the one from which it began. The new cell is 1.0% smaller, and its gap on the k-mesh is 1.34 eV.", "Of the 9.58 that the ions add to the mean permittivity, 2.11 comes from the vibration at 157 cm⁻¹ (kinetic energy 63% O, 25% Ca and 12% Cu), 2.07 from that at 196 cm⁻¹ (58% Ca, 29% Cu and 13% O) and 1.84 from that at 273 cm⁻¹ (79% O and 15% Ca). The polar vibrations' mean frequency, weighted by what each adds and taken over inverse squares, is 222 cm⁻¹.", "The lowest optical vibration's kinetic energy is 63% O, 25% Ca and 12% Cu, and the highest one's 85% O and 15% Cu.", "With so narrow a gap the electronic permittivity can be far off.", "Whether it has a gap depends on its magnetic state, since it is a metal in at least one other that was tried.", "The structure's symmetry forbids piezoelectricity.", "A separate calculation in HSE06, on the structure that is given, gave a mean electronic permittivity of 4.16. HSE06 was usually the nearer to measurement in our tests on magnets, so this record's electronic permittivity and indices may be too high by more than its known error says. But with so narrow a gap HSE06's can be far off too.", "The remaining notes are on the crystal's structure and ground state.", "Without a U, the gap in r²SCAN of a compound with moments on an open d shell can be several times too narrow."]}, "run_times": {"this_property": ["PBEsol+U single point, 4 runs (12 atoms, spin-polarised): from 7 s to 25 s (both of those: 60 k-points) on 4 vCPUs, summing to 52 s.", "PBEsol+U single point (12 atoms, 288 k-points, spin-polarised): 18 s on 16 vCPUs (AMD EPYC).", "PBEsol+U search for the lowest filling of the orbitals, 2 runs (12 atoms, 20 k-points, spin-polarised, light settings): 2 to 3 s each on 4 vCPUs (AMD EPYC).", "PBEsol+U relaxation (12 atoms, 60 k-points, spin-polarised, 6 steps): 87 s on 4 vCPUs (Intel Xeon).", "PBEsol+U single point with band energies, 3 runs (12 atoms, 288 k-points, spin-polarised): from 6 s (bands at 9 k-points) to 38 s (bands at 151 k-points) on 16 vCPUs, summing to 51 s.", "PBEsol+U DFPT Γ-point phonons, permittivity and Born charges with their ground state (12 atoms, 108 k-points, 432-point k-mesh for the field's response in a reduced basis, spin-polarised): 4.0 min on 16 vCPUs (AMD EPYC).", "Together these used 91 vCPU-minutes."]}}